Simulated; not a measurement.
{"formula": "Ti2TaTe6", "space_group": "C2/m", "property": "Bader charges", "method": {"name": "r²SCAN+rVV10, with Bader's analysis of the density", "program": "our DFT code", "known_error": "In our tests on over 100 crystals, our DFT code's and VASP's mean charges of an element differed by 0.01 e in the median, and by about 0.3 e at most, in perchlorates, where our DFT code's match a calculation with all the electrons."}, "notes": ["Sites are numbered by element in the order of the structure's list, and are given only where an element's atoms differ by 0.05 e or more.", "A Bader charge is not an oxidation state: in a salt it's usually smaller, and in an alloy it also counts how the atoms share the space.", "Our own script averages the atoms' charges, and gives any maximum of the density on a bond between two like atoms of a non-metal or metalloid to those atoms.", "Electrons between the atoms, as in an electride, count as an atom's unless the density has a maximum there.", "The values leave out spin–orbit coupling."], "values": {"mean_charges_e": {"Ti": 1.46, "Ta": 1.37, "Te": -0.72}, "charges_of_unlike_sites_e": {"Te1": -0.72, "Te2": -0.76, "Te3": -0.67}, "mean_basin_volumes_Å3": {"Ti": 10.9, "Ta": 15.8, "Te": 34.9}}, "structure": {"cell": {"a": 14.957, "b": 3.757, "c": 9.361, "beta": 110.21}, "sites": [["Ti", "4i", 0.3333, 0, 0.666], ["Ta", "2a", 0, 0, 0], ["Te", "4i", 0.0261, 0, 0.3091], ["Te", "4i", 0.3071, 0, 0.3593], ["Te", "4i", 0.3571, 0, 0.9736]], "relaxed_in": "r²SCAN+rVV10", "starting_structure": "a calculated one from the Alexandria database"}, "ground_state": {"method": "r²SCAN+rVV10", "program": "our DFT code", "energy_above_hull_meV_per_atom": 11, "magnetic_order": "none"}, "run_times": {"this_property": ["Our DFT code, r²SCAN+rVV10 single point with Bader charges (9 atoms, 441 k-points): 11 s on 16 vCPUs (AMD EPYC)."]}}